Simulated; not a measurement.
{"formula": "MgTi2Fe8Ga", "space_group": "R3m", "property": "relaxed structure and formation energy", "method": {"name": "r²SCAN", "program": "dft", "known_error": "On magnetic metals in our tests, it missed measured formation enthalpies by 0.08 eV per atom and volumes by 2% on average. Its competing phases and elements may have used any of our builds. Put on one zero, their energies agreed within 0.13 meV per atom in nine of ten, but about one magnetic run in fifty ended in another state."}, "notes": ["A learned potential took the relaxation's first steps, and DFT finished it. No distortion of lower symmetry was looked for, except any that an order of spins or orbitals brings, so the crystal may be unstable against one.", "The hull is built from a list of measured and predicted phases of these elements, in the same method. Most of those were relaxed by a learned potential and then loosely by DFT, which in a few left the potential's cell as it was.", "In our tests the cohesive energies of 22 transition metals missed by 0.4 eV per atom on average, and a compound carries its elements' errors in proportion.", "The states at the Fermi level are averaged over about 0.1 eV.", "A label such as Ti1 counts that element's sites, in the structure's order.", "Our list of phases has no other structure of this formula, so none was compared.", "r²SCAN puts the magnetic metals Cr, Fe and Co too low in energy beside many of their compounds, so one that has been made can seem unstable, most of all where that element is among its competing phases. In our tests, the formation energies of CoSb, Co₂P, Zr₂Co, HfCo₂, FeGe, FeSi and Cr₃Si lay about 0.1 to 0.2 eV per atom above measured ones, but those of Pt's alloys with Cr or Fe (CrPt₃, FePt, FePt₃ and Fe₃Pt) lay about as far below.", "r²SCAN can give a metal moments that are too large, or that the real one lacks, and can choose the wrong order."], "structure": {"cell": {"a": 4.804, "c": 23.537}, "sites": [["Mg", "3a", 0, 0, 0], ["Ti", "3a", 0, 0, 0.1264], ["Ti", "3a", 0, 0, 0.6234], ["Fe", "3a", 0, 0, 0.3128], ["Fe", "3a", 0, 0, 0.8128], ["Fe", "9b", 0.1658, 0.8342, 0.3966], ["Fe", "9b", 0.1664, 0.8336, 0.895], ["Ga", "3a", 0, 0, 0.5]], "relaxed_in": "r²SCAN", "before_relaxation": {"source": "a calculated one, made by putting other elements into a structure from the Materials Project or the Crystallography Open Database and relaxing it with the learned potential PET-OMat", "space_group": "R3m", "cell": {"a": 4.764, "c": 23.34}, "sites": [["Mg", "3a", 0, 0, 0], ["Ti", "3a", 0, 0, 0.1257], ["Ti", "3a", 0, 0, 0.6235], ["Fe", "3a", 0, 0, 0.3125], ["Fe", "3a", 0, 0, 0.8124], ["Fe", "9b", 0.1658, 0.8342, 0.3964], ["Fe", "9b", 0.1668, 0.8332, 0.8949], ["Ga", "3a", 0, 0, 0.4996]]}}, "values": {"formation_energy_eV_per_atom": -0.076, "energy_above_hull_meV_per_atom": 82, "cohesive_energy_eV_per_atom": 4.35, "band_gap_eV": 0.0, "states_at_fermi_level_per_eV_per_atom": 0.58, "unenhanced_sommerfeld_coefficient_mJ_per_K2_per_mol_of_atoms": 1.37, "density_g_per_cm3": 6.74, "volume_Å3_per_atom": 13.07, "magnetic_order": "ferrimagnetic", "kind_of_order_is_decided_in_this_method": true, "net_moment_μB_per_formula_unit": 14.08, "dimensions_of_bonding": 3, "is_polar": true, "nearest_neighbours_Å": {"Fe–Fe": 2.38, "Ti–Fe": 2.77, "Fe–Ga": 2.8, "Mg–Fe": 2.82}, "neighbours": {"Mg": "12 Fe (3 at 2.82 and 9 at 2.83 Å) and 4 Ti (3 at 2.95 and 1 at 2.97 Å)", "Ti1": "12 Fe (3 at 2.77, 3 at 2.81 and 6 at 2.82 Å), 3 Ga at 2.93 Å and 1 Mg at 2.97 Å", "Ti2": "12 Fe (6 at 2.81, 3 at 2.82 and 3 at 2.87 Å), 1 Ga at 2.90 Å and 3 Mg at 2.95 Å", "Fe1": "6 Fe (3 at 2.41 and 3 at 2.42 Å), 3 Mg at 2.82 Å and 3 Ti at 2.82 Å [icosahedron]", "Fe2": "6 Fe (3 at 2.38 and 3 at 2.40 Å), 3 Ti at 2.81 Å and 3 Ga at 2.82 Å [icosahedron]", "Fe3": "6 Fe at 2.39 to 2.42 Å, 1 Ga at 2.80 Å, 3 Ti (2 at 2.82 and 1 at 2.87 Å) and 2 Mg at 2.83 Å [icosahedron]", "Fe4": "6 Fe at 2.38 to 2.42 Å, 3 Ti (1 at 2.77 and 2 at 2.81 Å), 2 Ga at 2.81 Å and 1 Mg at 2.83 Å [icosahedron]", "Ga": "12 Fe (3 at 2.80, 6 at 2.81 and 3 at 2.82 Å) and 4 Ti (1 at 2.90 and 3 at 2.93 Å)"}, "lowest_mixture_of_other_formulas": [{"formula": "Ti2Fe3Ga", "space_group": "P6_3/mmc", "share_of_atoms": 0.5, "formation_energy_eV_per_atom": -0.316, "structure_is_by_analogy": true}, {"formula": "Fe", "share_of_atoms": 0.417}, {"formula": "Mg", "share_of_atoms": 0.083}], "energy_above_that_mixture_meV_per_atom": 82}, "notes_on_the_results": {"notes": ["The formation energy is relative to hcp Mg, ω-Ti (lower in r²SCAN than its usual form), ferromagnetic bcc Fe and α-Ga."]}, "run_times": {"relaxation_and_ground_state": ["The learned potential PET-OMat, first guess at the structure, which DFT may not use (12 atoms): 7 s on 4 vCPUs (AMD EPYC).", "r²SCAN single point, 20 runs (spin-polarised): from 43 s to 8.7 min (both of those: 12 atoms, 256 k-points, light settings) on 4 vCPUs, summing to 45 min.", "r²SCAN single point, 6 runs (12 atoms, 256 k-points, spin-polarised, light settings): 27 to 91 s each on one H100 GPU, summing to 5.1 min.", "r²SCAN single point, 20 runs (spin-polarised, light settings): from 20 s (24 atoms, 128 k-points) to 5.8 min (12 atoms, 256 k-points) on 16 vCPUs, summing to 28 min.", "r²SCAN relaxation, 2 runs (spin-polarised): 20 s (12 atoms, 256 k-points, 6 steps) and 24 s (24 atoms, 128 k-points, 7 steps) on 16 vCPUs (AMD EPYC).", "r²SCAN single point, 16 runs: from 17 s (12 atoms, 256 k-points, spin-polarised, light settings) to 3.0 min (12 atoms, 576 k-points, spin-polarised) on 4 vCPUs, summing to 14 min.", "r²SCAN single point, 6 runs (spin-polarised): from 13 s (24 atoms, 128 k-points, light settings) to 27 s (12 atoms, 256 k-points, light settings) on 16 vCPUs, summing to 1.9 min.", "r²SCAN single point, with its SCF unconverged, 15 runs (12 atoms, 256 k-points, spin-polarised, light settings): 2.4 to 14 min each on 4 vCPUs, summing to 2.1 h.", "r²SCAN relaxation, with its SCF unconverged (12 atoms, 256 k-points, spin-polarised, 2 steps): 4.7 min on 16 vCPUs (AMD EPYC).", "r²SCAN relaxation (12 atoms, 256 k-points, spin-polarised, 16 steps): 56 min on 16 vCPUs (Intel Xeon).", "r²SCAN single point with band energies (12 atoms, 784 k-points, bands at 154 k-points, spin-polarised): 52 s on 16 vCPUs (Intel Xeon).", "Together these used 37 vCPU-hours and 5.1 min of an H100."]}}